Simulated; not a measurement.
{"formula": "K3Yb(SO4)3", "space_group": "Cc", "property": "orbital make-up of the electronic states", "method": {"name": "r²SCAN, with Löwdin's projections of the states", "program": "our DFT code", "known_error": "In our tests on 61 crystals, our DFT code and VASP agreed within 0.05 eV on a centre and 1 point on a share nine times in ten, but another choice of orbitals often changes a share by 10 to 60% of itself, and typically moves a centre by 0.1 eV, or by 0.3 for an early metal's d and 0.7 for a metal's p."}, "notes": ["Our DFT code projects the states on free atoms' orbitals, made orthogonal by Löwdin's method, and our own script averages over energy, so counts and shares are approximate.", "A shell's centre is the mean energy of the middle 80% of its filled states, over all its element's atoms, and its marks are the means around their 10% and 90% points. Its count includes its share of the bonds, so a formally empty shell has one too.", "What a shell has below the lowest energy that is counted, as in the 2s bands of N, O and F, is left out, so its count can be short.", "Energies are from the valence-band top, and states are counted down to −12 eV, or −17 for K 3p. A shell may have gaps between its marks, so its centre is a mean and needn't be a level. Weight in a distant band can pull a mark far out, and the centre too.", "The shares of the highest filled and the lowest empty state are means over any states that are degenerate with them. Those within 0.3 eV can differ, since a flatter band nearby can outweigh that state.", "The rest of the states lies in shells that aren't named, such as most elements' outer s, or in no orbital, as between the atoms. Most metals' empty p shells aren't projected on, so their neighbours' counts and shares take in part of that weight.", "The d shell of Yb is wide enough to take in part of the neighbours' states, so its weight in the filled states can be too high.", "These states are calculated without spin–orbit coupling, which would split Yb 4f.", "The remaining notes are on the crystal's structure and ground state.", "r²SCAN binds trivalent Yb too weakly, by about 0.6 eV for each Yb atom beyond its usual error, and divalent YbCl₂ by 0.4, in our tests against measurement. It also puts Yb's filled 4f levels too high, which narrows the gap of a compound of divalent Yb or closes it.", "Beside the open 4f shell of trivalent Ce, Eu or Yb, the gap in r²SCAN usually opens at the 4f levels, and was 4 to 8 times too narrow in our tests on five oxides.", "With spin–orbit coupling a gap in r²SCAN is usually too narrow, so it needn't be nearer the real one than the gap without.", "r²SCAN can choose the wrong magnetic order, or give one to a crystal that really has none."], "caution": "The crystal's structure or ground state is in some doubt; see the notes after the results.", "structure": {"cell": {"a": 10.318, "b": 14.966, "c": 9.028, "beta": 124.23}, "sites": [["K", "4a", 0, 0.018, 0], ["K", "4a", 0.0975, 0.4363, 0.9063], ["K", "4a", 0.139, 0.2444, 0.2454], ["Yb", "4a", 0.3298, 0.1584, 0.8912], ["S", "4a", 0.2453, 0.357, 0.6268], ["S", "4a", 0.3202, 0.0603, 0.5216], ["S", "4a", 0.4927, 0.31, 0.2406], ["O", "4a", 0.0662, 0.1461, 0.6567], ["O", "4a", 0.0808, 0.3335, 0.4787], ["O", "4a", 0.1222, 0.1918, 0.9359], ["O", "4a", 0.1588, 0.0622, 0.3628], ["O", "4a", 0.247, 0.4436, 0.7036], ["O", "4a", 0.3051, 0.2874, 0.7695], ["O", "4a", 0.322, 0.0681, 0.6872], ["O", "4a", 0.3399, 0.3561, 0.5524], ["O", "4a", 0.357, 0.3598, 0.2062], ["O", "4a", 0.3918, 0.0296, 0.0367], ["O", "4a", 0.4162, 0.1303, 0.5155], ["O", "4a", 0.4482, 0.2166, 0.175]], "relaxed_in": "r²SCAN", "starting_structure": "a calculated one from the Materials Project"}, "values": {"filled_shells": {"K 3p": {"electrons_per_atom": 6.0, "centre_eV": -10.98, "lower_mark_eV": -11.2, "upper_mark_eV": -10.8}, "Yb 5d": {"electrons_per_atom": 1.2, "centre_eV": -4.29, "lower_mark_eV": -8.5, "upper_mark_eV": -1.0}, "Yb 4f": {"electrons_per_atom": 13.0, "centre_eV": -1.32, "lower_mark_eV": -2.4, "upper_mark_eV": -0.3}, "S 3p": {"electrons_per_atom": 1.2, "centre_eV": -5.99, "lower_mark_eV": -6.5, "upper_mark_eV": -4.1}, "O 2p": {"electrons_per_atom": 4.9, "centre_eV": -2.68, "lower_mark_eV": -6.6, "upper_mark_eV": -0.3}}, "shares_within_0.3_eV_of_the_valence_band_top_percent": {"O 2p": 84, "Yb 4f": 15, "the rest": 1}, "shares_within_0.3_eV_of_the_conduction_band_bottom_percent": {"Yb 4f": 91, "O 2p": 8, "the rest": 1}, "shares_of_the_highest_filled_state_percent": {"O 2p": 55, "Yb 4f": 44, "the rest": 1}, "shares_of_the_lowest_empty_state_percent": {"Yb 4f": 92, "O 2p": 7, "the rest": 1}, "other_spins_edge_below_the_valence_band_top_eV": 0.08, "other_spins_edge_above_the_conduction_band_bottom_eV": 5.29, "top_and_bottom_have_opposite_spins": false}, "ground_state": {"method": "r²SCAN", "program": "our DFT code", "energy_above_hull_meV_per_atom": 0, "magnetic_order": "ferromagnetic", "kind_of_order_is_decided_in_this_method": false}, "notes_on_the_results": {"notes": ["The highest energy at which K 3p holds most of the states is −10.73 eV, and the next band begins 1.50 eV above that.", "The remaining notes are on the crystal's structure and ground state.", "Learned potentials relaxed some other structures of this formula and put them higher, and DFT didn't calculate them, so one may still be lower.", "The magnetic order is undecided, since the lowest states are too close to rank with confidence.", "The ground state's band edges weren't searched for again with spin–orbit coupling, so its gap with that may be too wide."]}, "run_times": {"this_property": ["Our DFT code, r²SCAN single point with density of states (38 atoms, 4×4×4 k-mesh, 8×8×8 k-mesh for the density of states, spin-polarised): 16 min on 16 vCPUs (AMD EPYC)."]}}